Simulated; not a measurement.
{"material": "amorphous Si₉₀N₁₀ at 2.432 g/cm³", "nominal_atomic_percent": {"N": 10.0, "Si": 90.0}, "how_its_cells_were_made": "Learned potentials (NEPs) cooled 6 melts of about 100 atoms (starting temperature 2500 to 2800 K) at 4.7 to 20 K/ps, at the stated density. Of several coolings of each, the amorphous one of lowest energy was annealed by the learned potential PET-MAD. The amorphous ones were 4 from NEP89 and 2 from the NEP fitted to PBEsol. VASP, in r²SCAN+rVV10 without spin, then relaxed each glass's atoms at 0 K. Springs hindered gas molecules from forming while it was hot. The density is an input. So fast a quench leaves far more dangling bonds than a real film has, and the composition may really crystallise or unmix.", "cells": 6, "density": {"method": "It's an input.", "g_per_cm3": 2.43}, "pressure": {"method": "The static pressure at that density, in r²SCAN+rVV10 by our DFT code.", "known_error": "It was within 1.5 GPa of VASP's in 19 films. It depends on the quench, and isn't a prediction of a deposited film's stress.", "gpa": 0.7}, "thermal_conductivity": {"method": "Calculated by the harmonic theory of Allen and Feldman, in r²SCAN+rVV10 without spin, by our plane-wave PAW DFT code. That relaxed each cell's atoms again at its volume, to 0.003 eV/Å, and found its force constants by perturbation theory, at 500 eV and the k-point (¼, ¼, ¼). They were interpolated to 4×4×4 wavevectors, with the long-ranged forces of the Born charges. Those forces are left out in cells 2, 3, 4, 5 and 6, where the filled and empty levels at that k-point, which may be a defect's, lie within 0.5 eV, and the levels there are smeared by 0.05 eV. A mode's diffusivity sums its couplings to the others by the heat flux, and we gave that sum's delta function a Gaussian's standard deviation of 1.1 to 1.2 meV, which is four spacings of the lower half of the modes. The modes have Bose–Einstein statistics, and the structure is frozen at every temperature. Anharmonicity, the long free paths of sound waves, any electrons' heat and a film's interfaces are left out.", "known_error": "It failed its check, and can read far too low. For 17 films of silicon nitride, silicon and carbon at room temperature, it gave a median 0.7 of the measured value, and 0.4 to 1.0 for eight in ten. It told them apart no better than one constant does. Hydrogenated silicon came out at a third of the measured value, and a bulk diamond-like carbon at under a tenth. Three carbon films read 0.8 to 1.5 at room temperature, and 0.4 to 0.9 at 100 K.", "numerical_tests": "In tests on ten networks' cells, more k-points moved the value at 300 K by 1% or less, and the Born charges' forces by up to 3%. Twice the atoms raised silicon's by 11%. VASP's force constants, with our own sum, agreed within about 1% in one cell.", "cautions": ["Some of these results are doubtful; see the notes after them."], "at_300_k_w_per_m_k": 0.757, "its_standard_error_over_the_cells": 0.02, "by_cell_at_300_k_w_per_m_k": {"1": 0.819, "2": 0.702, "3": 0.765, "4": 0.737, "5": 0.749, "6": 0.769}, "thermal_diffusivity_at_300_k_mm2_per_s": 0.429, "by_temperature_w_per_m_k": {"100 K": 0.444, "150 K": 0.591, "200 K": 0.675, "250 K": 0.725, "300 K": 0.757, "400 K": 0.792, "500 K": 0.809, "600 K": 0.819}, "notes_on_the_results": {"cautions": ["In cell 1, halving or doubling the Gaussian changes the value at 300 K by 14%.", "In every cell, halving or doubling the Gaussian changes the value at 100 K by 11 to 21%."]}}, "minimum_thermal_conductivity": {"method": "Cahill and Pohl's formula, for comparison, with the speeds of sound from Voigt's averages of VASP's r²SCAN+rVV10 elastic constants. For those a learned potential proposed how the ions follow a strain.", "known_error": "For 17 films, the value at 300 K was a median 0.75 of the measured one, and 0.55 to 1.5 for eight in ten. It told them apart no better than one constant does.", "longitudinal_and_transverse_speeds_km_per_s": [7.86, 4.5], "at_300_k_w_per_m_k": 1.1, "at_high_temperature_w_per_m_k": 1.4}, "thermodynamics": {"method": "Our harmonic sums over the same r²SCAN+rVV10 modes of our DFT code, at constant volume.", "known_error": "They weren't checked against measurements. They leave out anharmonicity, expansion, the glass transition and the configurational entropy.", "heat_capacity_j_per_g_k": {"100 K": 0.284, "150 K": 0.451, "200 K": 0.576, "250 K": 0.664, "300 K": 0.725, "400 K": 0.802, "500 K": 0.844, "600 K": 0.869}, "vibrational_entropy_at_300_k_j_per_k_and_mole_of_atoms": 19.2, "zero_point_energy_mev_per_atom": 65.5}, "vibrations": {"method": "Our sums over the same harmonic r²SCAN+rVV10 modes and Allen–Feldman diffusivities of our DFT code, with the cells pooled. A participation ratio is 1 where all atoms share a mode's energy equally.", "known_error": "They weren't checked against measurements. In four cells of various glasses, VASP's wavenumbers agreed within about 5 cm⁻¹ (root mean square). So small a cell describes the lowest band poorly, and overstates a localised mode's participation ratio.", "columns": ["per cent of the modes", "their mean diffusivity in mm²/s", "per cent of the conductivity at 300 K", "their mean participation ratio at Γ", "per cent of the infrared intensity at Γ, by the Born charges of cell 1"], "by_wavenumber_per_cm": {"0 to 100": [4.1, 1.487, 18.1, 0.44, 0.1], "100 to 200": [24.5, 0.578, 40.8, 0.54, 1.2], "200 to 300": [13.6, 0.555, 20.1, 0.49, 1.5], "300 to 400": [17.4, 0.324, 13.6, 0.45, 4.1], "400 to 500": [23.5, 0.137, 6.8, 0.35, 7.1], "500 to 600": [9.5, 0.037, 0.7, 0.14, 4.0], "600 to 700": [0.8, 0.006, 0.0, 0.07, 0.9], "700 to 800": [1.8, 0.007, 0.0, 0.03, 20.7], "800 to 900": [3.1, 0.011, 0.0, 0.04, 40.7], "900 to 1000": [1.4, 0.009, 0.0, 0.04, 17.2], "1000 to 1100": [0.1, 0.0, 0.0, 0.02, 2.5]}}, "run_times": ["r²SCAN+rVV10 relaxation, perturbation theory with a field and Allen–Feldman sums in our DFT code (100 atoms): 923 s on 16 vCPUs (AMD EPYC).", "r²SCAN+rVV10 relaxation, perturbation theory and Allen–Feldman sums in our DFT code, 5 runs (100 atoms): 686 to 742 s each on 16 vCPUs (AMD EPYC)."]}